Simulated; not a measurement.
{"formula": "RaCaBr4", "space_group": "P2/c", "property": "relaxed structure and formation energy", "method": {"name": "r²SCAN+rVV10", "program": "dft", "known_error": "On compounds with a large volume per atom in our tests, it missed measured formation enthalpies by 0.06 eV per atom and volumes by 1.7% on average."}, "notes": ["A learned potential took the relaxation's first steps, and DFT finished it. No distortion of lower symmetry was looked for, except any that an order of spins or orbitals brings, so the crystal may be unstable against one.", "The values with spin–orbit coupling rest on a further run, with no atom moved. All the others leave it out.", "The hull is built from a list of measured and predicted phases of these elements, in the same method. Most of those were relaxed by a learned potential and then loosely by DFT, which in a few left the potential's cell as it was.", "A label such as Br1 counts that element's sites, in the structure's order.", "The formation energy is relative to bcc Ra, fcc Ca and solid Br₂.", "Our list of phases has no other structure of this formula, so none was compared.", "Nearly all the compounds of Ra from which the hull is built are copies of like elements' compounds, so a missing competing phase is likelier than usual.", "Radium has no stable isotope, so this crystal is radioactive.", "The gap of a halide in r²SCAN+rVV10 is typically 25 to 35% too narrow, by our tests.", "With spin–orbit coupling a gap in r²SCAN+rVV10 is usually too narrow, so it needn't be nearer the real one than the gap without."], "values": {"formation_energy_eV_per_atom": -2.374, "energy_above_hull_meV_per_atom": 31, "cohesive_energy_eV_per_atom": 4.01, "band_gap_eV": 4.9, "gap_is_direct": true, "least_direct_gap_eV": 4.9, "density_g_per_cm3": 4.47, "volume_Å3_per_atom": 36.24, "magnetic_order": "none", "formation_energy_with_spin_orbit_eV_per_atom": -2.369, "band_gap_with_spin_orbit_eV": 4.77, "least_direct_gap_with_spin_orbit_eV": 4.77, "dimensions_of_bonding": 3, "is_polar": false, "nearest_neighbours_Å": {"Ca–Br": 2.82, "Ra–Br": 3.29}, "neighbours": {"Ra": "8 Br at 3.29 to 3.51 Å", "Ca": "6 Br (2 at 2.82, 2 at 2.93 and 2 at 3.00 Å)", "Br1": "2 Ca at 2.93 and 3.00 Å (103° apart) and 2 Ra at 3.41 and 3.51 Å", "Br2": "1 Ca at 2.82 Å and 2 Ra at 3.29 and 3.33 Å"}, "lowest_mixture_of_other_formulas": [{"formula": "RaBr2", "space_group": "Pnma", "share_of_atoms": 0.5, "formation_energy_eV_per_atom": -2.511, "structure_is_by_analogy": true}, {"formula": "CaBr2", "space_group": "R-3m", "share_of_atoms": 0.5, "formation_energy_eV_per_atom": -2.298, "structure_is_from": "Alexandria"}], "energy_above_that_mixture_meV_per_atom": 31}, "structure": {"cell": {"a": 7.437, "b": 7.703, "c": 7.717, "beta": 100.35}, "sites": [["Ra", "2e", 0, 0.2321, 0.25], ["Ca", "2f", 0.5, 0.6678, 0.25], ["Br", "4g", 0.2595, 0.4399, 0.9917], ["Br", "4g", 0.2582, 0.0677, 0.6027]], "relaxed_in": "r²SCAN+rVV10", "before_relaxation": {"source": "a guess, made by putting other elements into another crystal's structure, with its cell estimated from like compounds, by learned potentials and a fit to DFT's volumes", "space_group": "P2/c", "cell": {"a": 7.496, "b": 7.798, "c": 7.753, "beta": 100.06}, "sites": [["Ra", "2e", 0, 0.23, 0.25], ["Ca", "2f", 0.5, 0.667, 0.25], ["Br", "4g", 0.2609, 0.4433, 0.99], ["Br", "4g", 0.2632, 0.0651, 0.5981]]}}, "notes_on_the_results": {"notes": ["Through its 8 Br, Ra shares edges with 4 Ra and 4 Ca, and corners with 4 Ca. Through its 6 Br, Ca shares edges with 4 Ra and 2 Ca, and corners with 4 Ra.", "The CaBr₂ in the mixture lies 7 meV per atom below a measured form, which is in space group Pnnm (COD 4031227).", "The relaxed crystal is itself among the listed phases, one built by analogy with a form of BaCaBr₄.", "No moments survive from a start with parallel spins.", "The band gap is direct, at Γ."]}, "run_times": {"relaxation_and_ground_state": ["The learned potential PET-MAD, first guess at the structure, which DFT may not use (12 atoms): 14 s on 4 vCPUs (AMD EPYC).", "r²SCAN+rVV10 single point, 2 runs (12 atoms): 47 s (16 k-points) and 1.9 min (3×3×3 k-mesh, spin-polarised) on 4 vCPUs (Intel Xeon).", "r²SCAN+rVV10 relaxation, 2 runs (12 atoms): 33 s (90 k-points, 2 steps) and 86 s (3×3×3 k-mesh, 9 steps) on 16 vCPUs (Intel Xeon).", "r²SCAN+rVV10 single point with band energies (12 atoms, 3×3×3 k-mesh, bands at 80 k-points): 27 s on 16 vCPUs (Intel Xeon).", "r²SCAN+rVV10 single point with band energies (12 atoms, 3×3×3 k-mesh, bands at 5 k-points): 68 s on 4 vCPUs (Intel Xeon).", "r²SCAN+rVV10+SOC single point with band energies, 2 runs (12 atoms, 16 k-points): 2.0 min (bands at 13 k-points) and 6.9 min (with a search for the band edges over many further k-points) on 16 vCPUs (Intel Xeon).", "Together these used 3.3 vCPU-hours."]}}